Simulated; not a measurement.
{"material": "GaN/In₀.₀₆₂₅Al₀.₂₅Ga₀.₆₈₇₅N on GaN(0001)", "family": "junctions of wurtzite nitrides and oxides", "design": {"substrate": "GaN", "face": "0001", "first": "GaN", "second": "In0.0625Al0.25Ga0.6875N"}, "junction": "GaN/In₀.₀₆₂₅Al₀.₂₅Ga₀.₆₈₇₅N on GaN(0001)", "substrate": "GaN", "face": "0001", "method": "VASP. Each layer is strained to the substrate's lattice and relaxed in r²SCAN+rVV10. Its band edges are HSE06's, plus the shift that spin–orbit coupling gives the valence edge in r²SCAN. A superlattice of the two, relaxed in r²SCAN, lines them up. An alloy's conduction edge is the centre of its lowest unfolded valley.", "check_against_measurements": {"summary": "Against ten measured wurtzite junctions, all with GaN or ZnO as one side, changes in the barrier for holes were worse than predicting none. That comes from ScAlN on GaN, which missed a second-hand value (Jin et al., 2020, as quoted by Lonergan et al., 2026) by 0.79 eV. Our DFT code gives the same barrier within 0.01, and the cause is unchecked. Scandium was left out of these rules after that was seen. The other nine missed by 0.07 on average, where their measured barriers average only 0.11 and none is over 0.25, so they miss the bar too. Of four barriers for electrons, two came out at about half the measured value, and one at over twice it. Larger barriers are unchecked, and the gaps weren't scored.", "properties": {"barrier for electrons": {"bar": "missed, with only four measured junctions against the six needed, which were 0.18 eV off on barriers that average 0.33", "least_change_taken_as_resolved": "0.35 eV"}, "barrier for holes": {"bar": "missed, with an error in a change of 0.25 eV, or 0.09 without one junction with scandium, where predicting no change has 0.17 and the bar is half of that", "least_change_taken_as_resolved": "0.35 eV"}}, "failed": {"barrier for holes, counting one junction with scandium, which was then left out of the family": "an error in a change of 0.25 eV, against a bar of 0.09 and 0.17 for predicting no change"}}, "limits": "The atoms are at rest and the interfaces abrupt. Each layer is taken as coherent and uniform, whether or not it could be grown so. This method's gaps are mostly too small, by up to about 0.3 eV in cubic III–V compounds, 0.5 in cubic II–VI ones and 0.9 in ZnO, so it can close a narrow gap that is really open. On this polar face the layers' polarisation gives them fields. The barriers are the steps at the interfaces, without those. An alloy's small cell can split its top valence bands without any strain, which lifts its valence edge. The small cell also mixes the valleys, so the conduction edge can lie 0.3 eV above the cell's lowest level, and is then uncertain by about 0.1. The line-up is the mean over two cuts of the alloy's cell, of which the first is shown.", "definition": "A barrier is the step in energy that a carrier meets in passing from the first layer into the second, as the mean of the superlattice's two interfaces. For electrons it is the second layer's conduction edge less the first's, and for holes the first layer's valence edge less the second's.", "barriers_eV": {"HSE06": {"electrons": 0.109, "holes": 0.14}, "HSE06 with spin–orbit coupling": {"electrons": 0.109, "holes": 0.141}}, "alignment_as_calculated": "of type I, with both carriers in the first layer, though its smaller barrier is near enough to zero for the method's error to change the type", "fields_along_0001_in_the_superlattices_layers_MV_per_cm": [-0.4, 0.2], "first_layer": {"material": "GaN", "cell": "four atoms", "unstrained_a_by_Vegards_law_A": 3.182, "mean_strain_in_plane_percent": 0.0, "strain_along_growth_axis_percent": -0.0, "mean_tensile_stress_in_plane_GPa": 0.0, "mean_bond_lengths_A": {"Ga–N": 1.947}, "band_gap_eV": {"HSE06": 3.224, "HSE06 with spin–orbit coupling": 3.223}, "HSE06_valleys_above_conduction_edge_eV": {"Γ": [-0.0], "U": [2.18, 2.18, 2.18], "K": [3.11], "M": [3.15, 3.15, 3.15]}, "r2SCAN_splitting_of_top_two_valence_bands_eV": 0.004, "structure_before_relaxing": {"cell_A": [[3.182, 0.0, 0.0], [-1.591, 2.756, 0.0], [0.0, 0.0, 5.181]], "symbols": ["Ga", "N", "Ga", "N"], "positions_A": [[0.0, 1.837, 1.295], [0.0, 1.837, 3.238], [1.591, 0.919, 3.886], [1.591, 0.919, 0.648]]}, "structure_after_relaxing": {"cell_A": [[3.182, 0.0, 0.0], [-1.591, 2.756, 0.0], [0.0, 0.0, 5.181]], "symbols": ["Ga", "N", "Ga", "N"], "positions_A": [[0.0, 1.837, 1.291], [0.0, 1.837, 3.243], [1.591, 0.919, 3.881], [1.591, 0.919, 0.652]]}}, "second_layer": {"material": "In0.0625Al0.25Ga0.6875N", "cell": "one special quasirandom structure of 32 atoms", "unstrained_a_by_Vegards_law_A": 3.184, "mean_strain_in_plane_percent": -0.06, "strain_along_growth_axis_percent": 0.21, "mean_tensile_stress_in_plane_GPa": -0.1, "mean_bond_lengths_A": {"Al–N": 1.899, "Ga–N": 1.951, "In–N": 2.093}, "band_gap_eV": {"HSE06": 3.474, "HSE06 with spin–orbit coupling": 3.473}, "HSE06_valleys_above_conduction_edge_eV": {"Γ": [0.0], "U": [1.99, 1.99, 1.99], "K": [2.71], "M": [2.88, 2.92, 2.88]}, "r2SCAN_splitting_of_top_two_valence_bands_by_strain_and_the_cells_low_symmetry_eV": 0.025, "structure_before_relaxing": {"cell_A": [[6.364, 0.0, 0.0], [-3.182, 5.511, 0.0], [0.0, 0.0, 10.328]], "symbols": ["Al", "N", "Ga", "N", "Ga", "N", "In", "N", "Ga", "N", "Ga", "N", "Al", "N", "Ga", "N", "Ga", "N", "Ga", "N", "Ga", "N", "Al", "N", "Ga", "N", "Ga", "N", "Al", "N", "Ga", "N"], "positions_A": [[0.0, 1.837, 1.291], [0.0, 1.837, 3.227], [1.591, 0.919, 3.873], [1.591, 0.919, 0.645], [0.0, 1.837, 6.455], [0.0, 1.837, 8.391], [1.591, 0.919, 9.037], [1.591, 0.919, 5.809], [-1.591, 4.593, 1.291], [-1.591, 4.593, 3.227], [0.0, 3.674, 3.873], [0.0, 3.674, 0.645], [-1.591, 4.593, 6.455], [-1.591, 4.593, 8.391], [0.0, 3.674, 9.037], [0.0, 3.674, 5.809], [3.182, 1.837, 1.291], [3.182, 1.837, 3.227], [4.773, 0.919, 3.873], [4.773, 0.919, 0.645], [3.182, 1.837, 6.455], [3.182, 1.837, 8.391], [4.773, 0.919, 9.037], [4.773, 0.919, 5.809], [1.591, 4.593, 1.291], [1.591, 4.593, 3.227], [3.182, 3.674, 3.873], [3.182, 3.674, 0.645], [1.591, 4.593, 6.455], [1.591, 4.593, 8.391], [3.182, 3.674, 9.037], [3.182, 3.674, 5.809]]}, "structure_after_relaxing": {"cell_A": [[6.364, 0.0, 0.0], [-3.182, 5.511, 0.0], [0.0, 0.0, 10.346]], "symbols": ["Al", "N", "Ga", "N", "Ga", "N", "In", "N", "Ga", "N", "Ga", "N", "Al", "N", "Ga", "N", "Ga", "N", "Ga", "N", "Ga", "N", "Al", "N", "Ga", "N", "Ga", "N", "Al", "N", "Ga", "N"], "positions_A": [[-0.018, 1.843, 1.314], [-0.015, 1.848, 3.212], [1.581, 0.926, 3.873], [1.557, 0.937, 0.837], [-0.017, 1.845, 6.441], [-0.126, 1.868, 8.373], [1.59, 0.908, 9.066], [1.588, 0.882, 5.846], [-1.589, 4.574, 1.331], [-1.594, 4.584, 3.274], [0.008, 3.676, 3.888], [-0.003, 3.634, 0.659], [-1.589, 4.574, 6.419], [-1.586, 4.482, 8.292], [-0.008, 3.67, 9.029], [0.013, 3.716, 5.845], [3.204, 1.845, 1.316], [3.189, 1.846, 3.267], [4.776, 0.913, 3.88], [4.811, 0.942, 0.61], [3.199, 1.841, 6.439], [3.311, 1.864, 8.378], [4.777, 0.924, 9.034], [4.775, 0.867, 5.821], [1.592, 4.599, 1.266], [1.59, 4.595, 3.22], [3.169, 3.682, 3.9], [3.188, 3.676, 0.634], [1.589, 4.595, 6.466], [1.589, 4.636, 8.384], [3.192, 3.674, 9.014], [3.169, 3.718, 5.855]]}}, "superlattice_before_relaxing": {"cell_A": [[6.364, 0.0, 0.0], [-3.182, 5.511, 0.0], [0.0, 0.0, 31.061]], "symbols": ["Ga", "N", "Ga", "N", "Ga", "N", "Ga", "N", "Ga", "N", "Ga", "N", "Ga", "N", "Ga", "N", "Ga", "N", "Ga", "N", "Ga", "N", "Ga", "N", "Ga", "N", "Ga", "N", "Ga", "N", "Ga", "N", "Ga", "N", "Ga", "N", "Ga", "N", "Ga", "N", "Ga", "N", "Ga", "N", "Ga", "N", "Ga", "N", "Al", "N", "Ga", "N", "Ga", "N", "In", "N", "Ga", "N", "Ga", "N", "Al", "N", "Ga", "N", "Ga", "N", "Ga", "N", "Ga", "N", "Al", "N", "Ga", "N", "Ga", "N", "Al", "N", "Ga", "N", "Al", "N", "Ga", "N", "Ga", "N", "Ga", "N", "Ga", "N", "Ga", "N", "Ga", "N", "Ga", "N"], "positions_A": [[0.0, 1.837, 1.291], [-0.0, 1.837, 3.243], [1.591, 0.919, 3.881], [1.591, 0.919, 0.652], [0.0, 1.837, 6.471], [-0.0, 1.837, 8.423], [1.591, 0.919, 9.062], [1.591, 0.919, 5.833], [0.0, 1.837, 11.652], [-0.0, 1.837, 13.604], [1.591, 0.919, 14.243], [1.591, 0.919, 11.014], [-1.591, 4.593, 1.291], [-1.591, 4.593, 3.243], [-0.0, 3.674, 3.881], [0.0, 3.674, 0.652], [-1.591, 4.593, 6.471], [-1.591, 4.593, 8.423], [-0.0, 3.674, 9.062], [0.0, 3.674, 5.833], [-1.591, 4.593, 11.652], [-1.591, 4.593, 13.604], [-0.0, 3.674, 14.243], [0.0, 3.674, 11.014], [3.182, 1.837, 1.291], [3.182, 1.837, 3.243], [4.773, 0.919, 3.881], [4.773, 0.919, 0.652], [3.182, 1.837, 6.471], [3.182, 1.837, 8.423], [4.773, 0.919, 9.062], [4.773, 0.919, 5.833], [3.182, 1.837, 11.652], [3.182, 1.837, 13.604], [4.773, 0.919, 14.243], [4.773, 0.919, 11.014], [1.591, 4.593, 1.291], [1.591, 4.593, 3.243], [3.182, 3.674, 3.881], [3.182, 3.674, 0.652], [1.591, 4.593, 6.471], [1.591, 4.593, 8.423], [3.182, 3.674, 9.062], [3.182, 3.674, 5.833], [1.591, 4.593, 11.652], [1.591, 4.593, 13.604], [3.182, 3.674, 14.243], [3.182, 3.674, 11.014], [-0.018, 1.843, 16.856], [-0.015, 1.848, 18.754], [1.581, 0.926, 19.416], [1.557, 0.937, 16.38], [-0.017, 1.845, 21.983], [-0.126, 1.868, 23.915], [1.59, 0.908, 24.609], [1.588, 0.882, 21.389], [-1.589, 4.574, 16.874], [-1.594, 4.584, 18.817], [0.008, 3.676, 19.43], [-0.003, 3.634, 16.202], [-1.589, 4.574, 21.962], [-1.586, 4.482, 23.834], [-0.008, 3.67, 24.572], [0.013, 3.716, 21.388], [3.204, 1.845, 16.858], [3.189, 1.846, 18.81], [4.776, 0.913, 19.422], [4.811, 0.942, 16.153], [3.199, 1.841, 21.982], [3.311, 1.864, 23.92], [4.777, 0.924, 24.577], [4.775, 0.867, 21.364], [1.592, 4.599, 16.808], [1.59, 4.595, 18.762], [3.169, 3.682, 19.442], [3.188, 3.676, 16.176], [1.589, 4.595, 22.009], [1.589, 4.636, 23.927], [3.192, 3.674, 24.556], [3.169, 3.718, 21.398], [-0.018, 1.843, 27.202], [-0.015, 1.848, 29.1], [1.581, 0.926, 29.762], [1.557, 0.937, 26.725], [-1.589, 4.574, 27.22], [-1.594, 4.584, 29.163], [0.008, 3.676, 29.776], [-0.003, 3.634, 26.547], [3.204, 1.845, 27.204], [3.189, 1.846, 29.155], [4.776, 0.913, 29.768], [4.811, 0.942, 26.498], [1.592, 4.599, 27.154], [1.59, 4.595, 29.108], [3.169, 3.682, 29.788], [3.188, 3.676, 26.522]]}, "superlattice_after_relaxing": {"cell_A": [[6.364, 0.0, 0.0], [-3.182, 5.511, 0.0], [0.0, 0.0, 31.061]], "symbols": ["Ga", "N", "Ga", "N", "Ga", "N", "Ga", "N", "Ga", "N", "Ga", "N", "Ga", "N", "Ga", "N", "Ga", "N", "Ga", "N", "Ga", "N", "Ga", "N", "Ga", "N", "Ga", "N", "Ga", "N", "Ga", "N", "Ga", "N", "Ga", "N", "Ga", "N", "Ga", "N", "Ga", "N", "Ga", "N", "Ga", "N", "Ga", "N", "Al", "N", "Ga", "N", "Ga", "N", "In", "N", "Ga", "N", "Ga", "N", "Al", "N", "Ga", "N", "Ga", "N", "Ga", "N", "Ga", "N", "Al", "N", "Ga", "N", "Ga", "N", "Al", "N", "Ga", "N", "Al", "N", "Ga", "N", "Ga", "N", "Ga", "N", "Ga", "N", "Ga", "N", "Ga", "N", "Ga", "N"], "positions_A": [[-0.001, 1.84, 1.298], [-0.002, 1.84, 3.25], [1.589, 0.921, 3.887], [1.585, 0.925, 0.645], [-0.001, 1.839, 6.478], [-0.0, 1.838, 8.433], [1.591, 0.919, 9.071], [1.59, 0.921, 5.84], [-0.0, 1.837, 11.661], [0.001, 1.836, 13.613], [1.588, 0.92, 14.262], [1.592, 0.918, 11.025], [-1.594, 4.599, 1.29], [-1.593, 4.597, 3.245], [-0.004, 3.678, 3.887], [-0.0, 3.676, 0.659], [-1.593, 4.595, 6.479], [-1.592, 4.593, 8.433], [-0.0, 3.675, 9.071], [-0.002, 3.676, 5.84], [-1.589, 4.593, 11.666], [-1.588, 4.595, 13.623], [-0.0, 3.669, 14.264], [0.001, 3.675, 11.026], [3.176, 1.839, 1.293], [3.179, 1.839, 3.247], [4.77, 0.922, 3.887], [4.772, 0.921, 0.661], [3.18, 1.84, 6.479], [3.182, 1.839, 8.433], [4.772, 0.919, 9.071], [4.771, 0.921, 5.841], [3.183, 1.835, 11.666], [3.182, 1.833, 13.623], [4.777, 0.921, 14.266], [4.773, 0.918, 11.025], [1.587, 4.596, 1.3], [1.588, 4.596, 3.251], [3.18, 3.677, 3.885], [3.176, 3.678, 0.664], [1.59, 4.595, 6.478], [1.591, 4.593, 8.432], [3.182, 3.675, 9.074], [3.181, 3.676, 5.839], [1.59, 4.594, 11.668], [1.589, 4.594, 13.624], [3.183, 3.673, 14.252], [3.182, 3.674, 11.03], [0.001, 1.837, 16.837], [0.005, 1.837, 18.738], [1.587, 0.919, 19.425], [1.555, 0.939, 16.222], [-0.016, 1.843, 21.977], [-0.125, 1.867, 23.909], [1.592, 0.907, 24.599], [1.591, 0.878, 21.392], [-1.59, 4.593, 16.836], [-1.59, 4.591, 18.79], [0.007, 3.67, 19.415], [-0.001, 3.631, 16.22], [-1.587, 4.57, 21.959], [-1.584, 4.479, 23.829], [-0.004, 3.67, 24.565], [0.012, 3.712, 21.375], [3.179, 1.835, 16.84], [3.181, 1.837, 18.795], [4.781, 0.913, 19.404], [4.809, 0.94, 16.225], [3.204, 1.84, 21.976], [3.313, 1.864, 23.914], [4.779, 0.922, 24.568], [4.778, 0.868, 21.349], [1.591, 4.59, 16.829], [1.593, 4.589, 18.772], [3.178, 3.678, 19.426], [3.184, 3.672, 16.199], [1.592, 4.593, 21.992], [1.591, 4.635, 23.912], [3.192, 3.674, 24.549], [3.175, 3.714, 21.385], [-0.019, 1.842, 27.192], [-0.019, 1.847, 29.086], [1.579, 0.928, 29.744], [1.557, 0.938, 26.715], [-1.589, 4.575, 27.209], [-1.594, 4.586, 29.151], [0.0, 3.672, 29.768], [-0.0, 3.634, 26.541], [3.206, 1.844, 27.192], [3.19, 1.845, 29.14], [4.775, 0.922, 29.771], [4.813, 0.939, 26.488], [1.592, 4.6, 27.157], [1.588, 4.598, 29.118], [3.175, 3.678, 29.776], [3.186, 3.677, 26.515]]}, "run_times": ["r²SCAN+rVV10 relaxation of a strained layer in VASP, 2 runs (4 to 32 atoms): 84 to 1,197 s each on 16 vCPUs (AMD EPYC, Intel Xeon).", "r²SCAN and HSE06 levels of a strained layer in VASP, 2 runs (4 to 32 atoms): 319 to 2,374 s each on 16 vCPUs (AMD EPYC).", "r²SCAN levels of a strained layer, without and with spin–orbit coupling, in VASP, 2 runs (4 to 32 atoms): 88 to 705 s each on 16 vCPUs (AMD EPYC).", "r²SCAN relaxation of the superlattice in VASP, 2 runs (96 atoms): 1,225 to 1,866 s each on 60 vCPUs (AMD EPYC, Intel Xeon)."]}